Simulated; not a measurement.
{"formula": "CaNi2P4", "space_group": "I4/mmm", "property": "electric field gradients and quadrupole couplings", "method": {"name": "r²SCAN", "program": "our DFT code", "known_error": "In our tests on 74 crystals, 83 quadrupole couplings of various elements lay typically 10% from the measured ones, and within 25% four times in five, though small ones can be far off."}, "notes": ["The gradients are for atoms at rest. Vzz is the tensor's principal value of largest size. A coupling is the size of eQVzz/h, for the isotope's tabulated quadrupole moment Q (Stone, IAEA, INDC(NDS)-0833, 2021).", "The gradient at Ni is less sure than the known error says. In our repeats of gradients over 0.3 × 10²¹ V/m² that passed our other checks, our DFT code's and VASP's sizes differed by over a quarter at 17 of 48 sites of Ni and 12 of 44 of Ir, against 4% of all others."], "caution": "Some of these results are doubtful; see the notes after them.", "values": {"sites": {"Ca": {"Vzz_1e21_V_per_m2": -2.59, "asymmetry": 0.0, "Vzz_axis": "along c", "isotope": "43Ca", "quadrupole_coupling_size_MHz": 2.55, "highest_NQR_line_MHz": 0.547}, "Ni": {"Vzz_1e21_V_per_m2": -1.81, "asymmetry": 0.0, "isotope": "61Ni", "quadrupole_coupling_size_MHz": 7.09, "highest_NQR_line_MHz": 3.54}, "P": {"Vzz_1e21_V_per_m2": 7.15, "asymmetry": 0.42}}}, "structure": {"cell": {"a": 6.628, "c": 5.207}, "sites": [["Ca", "2a", 0, 0, 0], ["Ni", "4d", 0, 0.5, 0.25], ["P", "8j", 0.2655, 0.5, 0]], "relaxed_in": "r²SCAN", "starting_structure": "a calculated one from the Alexandria database"}, "ground_state": {"method": "r²SCAN", "program": "our DFT code", "energy_above_hull_meV_per_atom": 40, "magnetic_order": "none"}, "notes_on_the_results": {"notes": ["At Ni and P, a coarser mesh of k-points may change the gradient by up to a quarter, or by 0.04 × 10²¹ V/m² where it is small.", "The remaining notes are on the crystal's structure and ground state.", "Another structure of this formula, one built by analogy with a form of SrNi₂P₄, in space group Fddd, lies 10 meV per atom below the crystal."]}, "run_times": {"this_property": ["Our DFT code, r²SCAN single point with electric field gradients (7 atoms, 16×16×16 k-mesh): 10 s on 16 vCPUs (AMD EPYC).", "Our DFT code, r²SCAN single point with electric field gradients (7 atoms, 12×12×12 k-mesh): 21 s on 4 vCPUs (AMD EPYC).", "Together these used 4.1 vCPU-minutes."]}}